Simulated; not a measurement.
{"formula": "Sc2CuIn8", "space_group": "P4/mmm", "property": "barrier to an atom's migration", "of": {"atom": "In", "mechanism": "interstitial", "path": "the easiest"}, "method": {"name": "r²SCAN in a supercell, on paths from nudged elastic bands in the learned potential PET-MAD", "program": "The DFT code, with UPET 0.3.1 and ASE 3.30 for the paths", "known_error": ""}, "notes": ["The barrier is the least energy, above the lowest form of one isolated interstitial, at which the hops that were found join into an endless path. The energy to make the interstitial, its binding to other defects, and zero-point motion are left out.", "The supercell has 88 atoms and repeats every 12.9 Å, with the crystal's lattice held. The interstitial is neutral, since the crystal is a metal.", "The potential's own figures, the hops' lengths and the size corrections come from structures that the learned potential PET-MAD relaxed and DFT didn't. The potential was trained on r²SCAN.", "Each energy has its own size correction, for the strain between the defect and its periodic copies, which the potential finds in a cell of 176 atoms.", "The search follows a limited number of forms and hops, and can miss a lower path.", "Fixed settings of the search for hops, unless a run says otherwise: BFGS relaxes the defect's forms to 0.015 eV/Å or for 150 steps, whichever comes first. Each hop is first relaxed halfway along, in up to 5 of the roomiest ways past the atoms in between. Only hops that may bear on a barrier, and a few more, get a band, by one of those ways. Another way gets one only if its middle lies below that band's top, so a lower way can be missed. A band starts with 5 to 9 images between its ends, and has springs of 1 eV/Å² and the improved tangent. FIRE moves it to 0.3 eV/Å or for 25 steps, and then, with its top image climbing and looser limits for the others, to 0.04 eV/Å or for 80 steps. A band that passes a resting place is split there. A top image that hasn't settled is then moved on its own, by BFGS. A hop is given up if its ends relax to other places, if over 0.12 eV/Å is left on its top image, or if an atom jumps over 2.2 Å between images. In a larger cell BFGS relaxes each form and saddle to 0.01 eV/Å or for 110 steps, with a saddle kept from moving along its unstable mode, or along its band if none is found. It counts as lost there if its fastest atom's distance to one of its 4 nearest neighbours changes by over 0.3 Å. Any band still running 120 minutes into the search is stopped, and so is any relaxation at 180 minutes.", "Fixed settings of the denser bands in PET-MAD: up to 12 hops that still have no saddle, and may decide the easiest path or the barrier that was asked for, get such bands from two starts, and keep the lower. Those have 7 to 35 images between their ends, whatever number the run has set, and springs of 5 eV/Å². FIRE moves them whole for up to 250 steps, and only then do their top images climb, by BFGS. They are given up 220 minutes into the search, and in this potential the search's other two limits on time are 180 minutes longer than usual.", "Fixed settings of DFT's correction of a hop: it takes up to 10 quasi-Newton steps, which start from the potential's force constants and move no atom over 0.2 Å. They end once the next is predicted to change the energy by under 0.02 eV, or 0.06 after the last that is allowed, and that change is added. A saddle whose first forces reach 0.15 eV/Å (rms) is also tested by a step off it, if any step is left."], "caution": "Some of these results are doubtful; see the notes after them.", "structure": {"cell": {"a": 4.561, "c": 11.764}, "sites": [["Sc", "2g", 0, 0, 0.3151], ["Cu", "1a", 0, 0, 0], ["In", "2e", 0, 0.5, 0.5], ["In", "2h", 0.5, 0.5, 0.3098], ["In", "4i", 0, 0.5, 0.1281]], "relaxed_in": "r²SCAN", "starting_structure": "a calculated one from the Alexandria database"}, "values": {"barrier_eV": 0.49, "path_crosses_the_crystal": "in the ab plane", "hops_calculated_in_DFT": [{"between": "two like interstitial sites", "atoms_move_by_Å": [2.74, 2.73], "saddle_above_the_lowest_form_eV": 0.49}], "neighbours_of_the_atom_that_moves_farthest": {"at_the_limiting_saddle": "6 In at 2.80 to 3.22 Å and 2 Cu at 2.84 Å", "nearest_other_atom_there": "In at 3.38 Å"}, "size_correction_in_the_barrier_eV": -0.08, "by_the_learned_potential_alone": {"barrier_eV": 0.48, "energies_along_the_limiting_hop_without_size_correction_eV": [0.0, 0.23, 0.5, 0.57, 0.5, 0.24, 0.0], "limiting_hop_bows_by_Å": 0.1}}, "ground_state": {"method": "r²SCAN", "program": "dft", "energy_above_hull_meV_per_atom": 25, "magnetic_order": "none"}, "notes_on_the_results": {"notes": ["As the potential relaxes it, without DFT, the interstitial is at (0.50, 0.50, 0.00), with 8 In at 2.95 Å and 4 Cu at 3.24 Å.", "For the interstitial, DFT's energy is that of a structure which the potential relaxed and DFT didn't, since DFT's forces on it were already small.", "On the potential's interstitial and saddle, r²SCAN found forces of 0.04 eV/Å (rms). Relaxing the saddle in r²SCAN moved atoms by up to 0.10 Å. That took 1 step for the saddle.", "Of 2 candidate hops, the potential has a finished band for 1. Those with no finished band include one of 4.56 Å along a, whose roughly relaxed middle lies at 1.84 eV.", "Joining hops into one network in all three directions takes 1.39 eV without a size correction, by a calculation that rests partly on structures which only the potential relaxed.", "In the supercell the potential has 0.57 eV for the saddle that limits its own easiest path, and on the same structures, with no atom moved, a second potential, PET-OMat, has 0.70 eV."]}, "run_times": {"this_property": ["The learned potential PET-MAD, relaxations and nudged elastic bands for an interstitial's hops, then single points of the smaller cell in PET-OMat (89 atoms, at least 1 path, minima and saddles relaxed again with 177 atoms): 2.0 min on 16 vCPUs (AMD EPYC).", "The learned potential PET-MAD, finite-difference Hessian to precondition DFT's steps, 2 runs (89 atoms): 82 s to 1.7 min each on 4 vCPUs (AMD EPYC).", "r²SCAN single point, 3 runs (89 atoms, 32 k-points): 34 s to 2.8 min each on 16 vCPUs, summing to 4.4 min.", "Together these used 1.9 vCPU-hours."]}}